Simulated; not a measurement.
{"formula": "VTeS", "space_group": "C2/m", "property": "relaxed structure and formation energy", "method": {"name": "r²SCAN+rVV10", "program": "dft", "known_error": "On layered crystals in our tests, it missed measured formation enthalpies by 0.08 eV per atom and volumes by 1.9% on average. Its competing phases and elements may have used any of our builds. Put on one zero, their energies agreed within 0.13 meV per atom in nine of ten, but about one magnetic run in fifty ended in another state."}, "notes": ["A learned potential took the relaxation's first steps, and DFT finished it. No distortion of lower symmetry was looked for, except any that an order of spins or orbitals brings, so the crystal may be unstable against one.", "The values with spin–orbit coupling rest on a further run, with no atom moved and the spins started along c. All the others leave it out.", "The hull is built from a list of measured and predicted phases of these elements, in the same method. Most of those were relaxed by a learned potential and then loosely by DFT, which in a few left the potential's cell as it was.", "In our tests the cohesive energies of 22 transition metals missed by 0.4 eV per atom on average, and a compound carries its elements' errors in proportion.", "The states at the Fermi level are averaged over about 0.1 eV.", "The formation energy is relative to bcc V, trigonal Te and orthorhombic S₈.", "Our list of phases has no other structure of this formula, so none was compared.", "Without a U, r²SCAN+rVV10 can turn an insulating sulfide or selenide with moments into a metal, as r²SCAN did GaV₄S₈ in our tests, though most such metals had no gap in HSE06 either.", "r²SCAN+rVV10 can give a metal moments that are too large, or that the real one lacks, and can choose the wrong order."], "caution": "Some of these results are doubtful; see the notes after them.", "values": {"formation_energy_eV_per_atom": -0.803, "energy_above_hull_meV_per_atom": 105, "cohesive_energy_eV_per_atom": 4.31, "band_gap_eV": 0.0, "states_at_fermi_level_per_eV_per_atom": 0.4, "unenhanced_sommerfeld_coefficient_mJ_per_K2_per_mol_of_atoms": 0.95, "density_g_per_cm3": 5.37, "volume_Å3_per_atom": 21.71, "magnetic_order": "antiferromagnetic", "kind_of_order_is_decided_in_this_method": false, "net_moment_μB_per_formula_unit": 0.0, "formation_energy_with_spin_orbit_eV_per_atom": -0.803, "band_gap_with_spin_orbit_eV": 0.0, "states_at_fermi_level_with_spin_orbit_per_eV_per_atom": 0.4, "dimensions_of_bonding": 2, "is_polar": false, "nearest_neighbours_Å": {"V–S": 2.33, "V–Te": 2.76}, "neighbours": {"V": "3 S at 2.33 Å, 3 Te (2 at 2.76 and 1 at 2.81 Å) and 4 V (2 at 3.02 and 2 at 3.31 Å) [VS₃Te₃ octahedron, angles 74 to 99°]", "Te": "3 V (2 at 2.76 and 1 at 2.81 Å) and 2 Te at 3.31 Å", "S": "3 V at 2.33 Å"}, "lowest_mixture_of_other_formulas": [{"formula": "V3S4", "space_group": "C2/m", "share_of_atoms": 0.583, "formation_energy_eV_per_atom": -1.323, "structure_is_from": "the Materials Project"}, {"formula": "VTe2", "space_group": "Pa-3", "share_of_atoms": 0.25, "formation_energy_eV_per_atom": -0.547, "structure_is_by_analogy": true}, {"formula": "Te", "share_of_atoms": 0.167}], "energy_above_that_mixture_meV_per_atom": 105}, "structure": {"cell": {"a": 13.673, "b": 3.306, "c": 6.395, "beta": 115.67}, "sites": [["V", "4i", 0.2454, 0, 0.1932], ["Te", "4i", 0.123, 0, 0.4496], ["S", "4i", 0.3709, 0, 0.0377]], "relaxed_in": "r²SCAN+rVV10", "before_relaxation": {"source": "a calculated one from the Alexandria database", "space_group": "C2/m", "cell": {"a": 13.357, "b": 3.264, "c": 6.337, "beta": 113.57}, "sites": [["V", "4i", 0.2427, 0, 0.1715], ["Te", "4i", 0.1282, 0, 0.4653], ["S", "4i", 0.3775, 0, 0.0319]]}}, "notes_on_the_results": {"notes": ["Through its 3 Te and 3 S, V shares edges with 6 V.", "The strongest bonds, judged by their lengths, form layers, and the shortest contact between those is Te–Te at 3.69 Å.", "The relaxed crystal is itself among the listed phases, one from Alexandria.", "The magnetic order is undecided, since the lowest states are too close to rank with confidence."]}, "run_times": {"relaxation_and_ground_state": ["The learned potential PET-OMat, first guess at the structure, which DFT may not use (6 atoms): 13 s on 4 vCPUs (AMD EPYC).", "r²SCAN+rVV10 single point, 11 runs: from 7 s (6 atoms, 80 k-points, spin-polarised) to 32 s (6 atoms, 384 k-points, spin-polarised, light settings) on 4 vCPUs, summing to 3.1 min.", "r²SCAN+rVV10 single point, 3 runs (spin-polarised, light settings): from 13 s (12 atoms, 192 k-points) to 18 s (12 atoms, 216 k-points) on 16 vCPUs, summing to 48 s.", "r²SCAN+rVV10 single point, 4 runs (12 atoms, spin-polarised, light settings): from 3 s to 3 s (both of those: 216 k-points) on one H100 GPU, summing to 12 s.", "r²SCAN+rVV10 relaxation (6 atoms, 384 k-points, spin-polarised, 12 steps): 34 s on 16 vCPUs (AMD EPYC).", "r²SCAN+rVV10 relaxation (6 atoms, 640 k-points, spin-polarised, 7 steps): 5 s on one H100 GPU.", "r²SCAN+rVV10 single point (12 atoms, 192 k-points, spin-polarised, light settings): 37 s on 4 vCPUs (Intel Xeon 6975P-C).", "r²SCAN+rVV10 relaxation (6 atoms, 288 k-points, 15 steps): 84 s on 4 vCPUs (Intel Xeon Platinum 8259CL).", "r²SCAN+rVV10 relaxation, 7 runs (spin-polarised): from 33 s (6 atoms, 288 k-points, 10 steps) to 2.5 min (24 atoms, 90 k-points, 9 steps) on 16 vCPUs, summing to 8.5 min.", "r²SCAN+rVV10 relaxation, 2 runs (spin-polarised): 6 s (12 atoms, 150 k-points, 10 steps) and 6 s (6 atoms, 960 k-points, 8 steps) on one H100 GPU.", "r²SCAN+rVV10 single point with band energies (12 atoms, 480 k-points, bands at 240 k-points, spin-polarised): 56 s on 16 vCPUs (Intel Xeon).", "r²SCAN+rVV10 single point with density of states (12 atoms, 90 k-points, 720-point k-mesh for the density of states, spin-polarised): 53 s on 4 vCPUs (Intel Xeon 6975P-C).", "r²SCAN+rVV10+SOC single point with density of states (12 atoms, 90 k-points, 720-point k-mesh for the density of states): 6 s on one H100 GPU.", "Together these used 3.3 vCPU-hours and 36 s of an H100."]}}